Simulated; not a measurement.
{"formula": "SrBiO2(NO3)", "space_group": "Cm", "property": "phonon spectrum", "method": {"name": "harmonic phonons by finite displacements in r²SCAN", "program": "The DFT code for the forces and phonopy 4.13 for the interpolation, with our own scripts for the force constants and sums", "known_error": "In our tests of r²SCAN on insulators without moments, the highest optical frequency at Γ, without any longitudinal shift, was typically 1.3% from the measured one (91 crystals) and the entropy at 298 K 1.2% (62), with nine in ten within about 6 and 4%, but one soft polar mode was 30% too low."}, "notes": ["The force constants are from frozen waves at 6 distinct wavevectors, on a superlattice that is at least 11 Å across.", "The LO–TO splitting is from Born charges and ε∞ found by perturbation theory with r²SCAN.", "The optical frequencies at Γ are without the shift of the longitudinal modes.", "The sums over the modes are given whether or not the crystal survives to each temperature, and leave out anharmonicity and thermal expansion.", "An instability between the calculated wavevectors could be missed, as could a weak one to a uniform strain.", "The Debye temperature is that of a Debye spectrum with the same mean frequency, and can lie far from the usual one, which rests on the sound waves.", "The dispersion's lines are in the reciprocal axes of the conventional cell, and run from Γ up to the wave that doubles the primitive cell. A point with * is interpolated, which is least sure for the lowest branches, and can make a real mode imaginary. At ζ = 0 the longitudinal modes have their shift for that direction.", "Wavevectors q are in the reciprocal axes of the conventional cell. After ≡ comes the shortest equivalent one.", "The vibrations are calculated without spin–orbit coupling, which can shift them with such heavy atoms."], "caution": "The crystal's structure or ground state is in some doubt; see the notes after the results.", "structure": {"cell": {"a": 5.688, "b": 14.469, "c": 5.83, "beta": 89.49}, "sites": [["Sr", "4b", 0, 0.1569, 0], ["Bi", "4b", -0.0013, 0.3187, 0.5029], ["N", "2a", 0.4791, 0, 0.9708], ["N", "2a", 0.9818, 0, 0.4744], ["O", "2a", 0.2828, 0, 0.8747], ["O", "2a", 1.0501, 0, 0.2674], ["O", "4b", 0.075, 0.4246, 1.0183], ["O", "4b", 0.2474, 0.2484, 0.2722], ["O", "4b", 0.2476, 0.2493, 0.7328], ["O", "4b", 0.4477, 0.4249, 0.5736]], "relaxed_in": "r²SCAN", "starting_structure": "a calculated one from the Materials Project"}, "values": {"has_imaginary_modes": false, "highest_frequency_cm-1": 1490, "optical_frequencies_at_gamma_cm-1": [57, 65, 78, 84, 86, 104, 106, 113, 121, 122, 126, 129, 131, 138, 151, 156, 167, 168, 178, 186, 199, 214, 265, 277, 312, 339, 382, 408, 409, 449, 489, 549, 565, 709, 721, 739, 740, 817, 821, 1085, 1089, 1371, 1392, 1392, 1430], "highest_longitudinal_frequency_at_gamma_cm-1": 1490, "frequencies_at_zone_boundary_cm-1": {"q = (0, 0, 1/2)": [25, 50, 55, 55, 65, 69, 70, 86, 93, 103, 111, 119, 120, 124, 133, 142, 148, 154, 162, 165, 171, 171, 187, 201, 227, 266, 301, 316, 377, 387, 413, 463, 469, 498, 540, 559, 710, 720, 739, 740, 817, 822, 1085, 1089, 1385, 1395, 1405, 1424], "q = (1, 0, 0) ≡ (0, 1, 0)": [29, 31, 56, 58, 68, 76, 78, 85, 101, 106, 109, 118, 124, 130, 131, 132, 139, 145, 156, 164, 171, 186, 193, 199, 215, 265, 277, 312, 339, 382, 409, 439, 450, 490, 547, 587, 709, 721, 739, 740, 817, 821, 1085, 1089, 1371, 1392, 1395, 1490], "q = (1/2, 1/2, 0)": [32, 48, 54, 58, 64, 71, 77, 84, 96, 100, 105, 113, 119, 129, 140, 146, 146, 150, 151, 161, 166, 180, 180, 201, 293, 293, 347, 350, 353, 353, 426, 427, 515, 519, 531, 545, 710, 720, 739, 740, 818, 821, 1085, 1089, 1371, 1392, 1412, 1430], "q = (1, 0, 1/2) ≡ (0, 1, 1/2)": [41, 52, 58, 58, 66, 72, 75, 76, 92, 101, 104, 115, 117, 134, 140, 143, 148, 153, 158, 166, 166, 172, 184, 195, 227, 266, 301, 323, 383, 387, 413, 464, 469, 485, 525, 568, 710, 720, 739, 740, 817, 822, 1085, 1089, 1383, 1396, 1401, 1437], "q = (1/2, 1/2, 1/2)": [47, 57, 61, 67, 69, 73, 75, 80, 93, 100, 102, 104, 109, 120, 133, 138, 144, 159, 162, 168, 175, 180, 182, 196, 313, 315, 334, 335, 400, 400, 465, 466, 471, 471, 524, 528, 710, 720, 739, 741, 817, 822, 1085, 1089, 1355, 1392, 1422, 1427]}, "dispersion_cm-1": {"(ζ, 0, 0)": {"ζ = 0": [0, 0, 0, 57, 65, 84, 85, 86, 104, 106, 113, 121, 126, 126, 131, 134, 138, 151, 156, 167, 168, 178, 186, 199, 215, 265, 277, 339, 382, 408, 409, 449, 489, 495, 550, 565, 709, 721, 739, 740, 818, 821, 1085, 1089, 1371, 1392, 1409, 1430], "ζ = 1/2*": [25, 54, 57, 59, 60, 71, 77, 84, 93, 102, 105, 117, 118, 128, 140, 146, 146, 151, 152, 161, 166, 180, 180, 201, 293, 293, 346, 351, 353, 353, 426, 427, 512, 521, 532, 546, 710, 720, 739, 740, 818, 821, 1085, 1089, 1371, 1392, 1412, 1430], "ζ = 1": [29, 31, 56, 58, 68, 76, 78, 85, 101, 106, 109, 118, 124, 130, 131, 132, 139, 145, 156, 164, 171, 186, 193, 199, 215, 265, 277, 312, 339, 382, 409, 439, 450, 490, 547, 587, 709, 721, 739, 740, 817, 821, 1085, 1089, 1371, 1392, 1395, 1490]}, "(0, ζ, 0)": {"ζ = 0": [0, 0, 0, 57, 67, 78, 84, 86, 106, 108, 113, 121, 122, 129, 129, 131, 138, 151, 167, 168, 176, 178, 187, 199, 214, 265, 277, 312, 339, 382, 409, 437, 449, 490, 549, 586, 709, 721, 739, 740, 817, 821, 1085, 1089, 1371, 1392, 1395, 1490], "ζ = 1/2*": [20, 21, 37, 57, 68, 78, 81, 85, 105, 108, 112, 116, 124, 127, 130, 133, 138, 150, 161, 166, 170, 185, 189, 199, 215, 265, 277, 312, 339, 382, 409, 438, 449, 490, 548, 587, 709, 721, 739, 740, 817, 821, 1085, 1089, 1371, 1392, 1395, 1490], "ζ = 1": [29, 31, 56, 58, 68, 76, 78, 85, 101, 106, 109, 118, 124, 130, 131, 132, 139, 145, 156, 164, 171, 186, 193, 199, 215, 265, 277, 312, 339, 382, 409, 439, 450, 490, 547, 587, 709, 721, 739, 740, 817, 821, 1085, 1089, 1371, 1392, 1395, 1490]}, "(0, 0, ζ)": {"ζ = 0": [0, 0, 0, 57, 65, 78, 84, 98, 104, 106, 113, 121, 122, 126, 129, 131, 138, 151, 156, 168, 177, 186, 194, 199, 214, 265, 277, 312, 339, 407, 408, 449, 482, 489, 549, 565, 709, 721, 739, 740, 817, 822, 1085, 1089, 1387, 1392, 1401, 1430], "ζ = 1/4*": [23, 26, 53, 54, 65, 74, 77, 85, 102, 104, 107, 119, 125, 125, 131, 137, 139, 154, 161, 168, 171, 180, 190, 201, 221, 265, 294, 307, 361, 394, 410, 458, 480, 490, 545, 562, 710, 721, 739, 740, 817, 822, 1085, 1089, 1386, 1393, 1403, 1427], "ζ = 1/2": [25, 50, 55, 55, 65, 69, 70, 86, 93, 103, 111, 119, 120, 124, 133, 142, 148, 154, 162, 165, 171, 171, 187, 201, 227, 266, 301, 316, 377, 387, 413, 463, 469, 498, 540, 559, 710, 720, 739, 740, 817, 822, 1085, 1089, 1385, 1395, 1405, 1424]}}, "density_of_states": {"bin_width_cm-1": 100, "percent_of_modes": [19, 31, 4, 8, 8, 5, 0, 8, 4, 0, 4, 0, 0, 4, 4]}, "mean_frequency_cm-1": 417, "mean_frequency_by_element_cm-1": {"Sr": 135, "Bi": 117, "N": 935, "O": 429}, "debye_temperature_of_the_mean_frequency_K": 799, "widest_gap_cm-1": 265, "branch_groups": [{"branches": 24, "range_cm-1": [0, 202], "kinetic_energy_percent": {"O": 47, "Sr": 24, "Bi": 24}}, {"branches": 12, "range_cm-1": [214, 587], "kinetic_energy_percent": {"O": 96}}, {"branches": 1, "range_cm-1": [709, 710], "kinetic_energy_percent": {"O": 93}}, {"branches": 1, "range_cm-1": [720, 721], "kinetic_energy_percent": {"O": 93}}, {"branches": 2, "range_cm-1": [738, 741], "kinetic_energy_percent": {"O": 93}}, {"branches": 2, "range_cm-1": [817, 822], "kinetic_energy_percent": {"N": 77, "O": 23}}, {"branches": 2, "range_cm-1": [1084, 1090], "kinetic_energy_percent": {"O": 100}}, {"branches": 4, "range_cm-1": [1355, 1490], "kinetic_energy_percent": {"N": 71, "O": 29}}], "zero_point_energy_meV_per_atom": 77.5, "vibrational_free_energy_meV_per_atom": {"50 K": 77, "100 K": 74, "200 K": 59, "298 K": 37, "600 K": -64, "1000 K": -251}, "vibrational_entropy_J_per_K_mol_atoms": {"50 K": 3.4, "100 K": 9.1, "200 K": 18.1, "298 K": 24.8, "600 K": 38.9, "1000 K": 50.6}, "isochoric_heat_capacity_J_per_K_mol_atoms": {"50 K": 5.8, "100 K": 10.6, "200 K": 15.4, "298 K": 18.0, "600 K": 22.0, "1000 K": 23.7}, "isochoric_specific_heat_at_298_K_J_per_g_K": 0.37, "mean_on_site_force_constant_N_per_m": {"Sr": 111, "Bi": 265, "N": 934, "O": 287}, "rms_displacement_along_one_axis_at_298_K_Å": {"Sr": 0.102, "Bi": 0.095, "N": 0.129, "O": 0.167}, "rms_displacement_along_one_axis_at_0_K_Å": {"Sr": 0.042, "Bi": 0.032, "N": 0.06, "O": 0.074}, "rms_displacement_by_axis_at_298_K_Å": {"Sr": {"a": 0.103, "b": 0.107, "c": 0.097}, "Bi": {"a": 0.085, "b": 0.104, "c": 0.095}, "N": {"a": 0.122, "b": 0.134, "c": 0.129}, "O": {"a": 0.17, "b": 0.172, "c": 0.158}}}, "ground_state": {"method": "r²SCAN", "program": "dft", "energy_above_hull_meV_per_atom": 0, "magnetic_order": "none"}, "notes_on_the_results": {"notes": ["The zone's boundary is listed only where a wave doubles the cell. The softest mode there has 47% of its kinetic energy on O, 41% on Bi and 10% on Sr. O moves furthest.", "The remaining notes are on the crystal's structure and ground state.", "The crystal's relaxation moved far from the starting structure.", "Learned potentials relaxed some other structures of this formula and put them higher, and DFT didn't calculate them, so one may still be lower.", "Without spin–orbit coupling, a wide gap in r²SCAN of an oxide of Bi is typically within about 10% of the measured edge of absorption."]}, "run_times": {"this_property": ["r²SCAN single point, 227 runs: from 7 s to 33 s (both of those: 16 atoms, 128 k-points) on 16 vCPUs (AMD EPYC), summing to 83 min.", "r²SCAN DFPT permittivity and Born charges with their ground state (16 atoms, 72 k-points, further k-points of its own for the field's response): 27 s on 16 vCPUs (AMD EPYC).", "phonopy, phonon spectrum and thermal properties from given force constants (16 atoms): 16 s on 4 vCPUs (Intel Xeon).", "phonopy, phonon density of states from given force constants (16 atoms): 7 s on 4 vCPUs (Intel Xeon).", "phonopy, phonon dispersion from given force constants (16 atoms): 1 s on 4 vCPUs (Intel Xeon).", "Together these used 22 vCPU-hours."]}}